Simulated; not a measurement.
{"title": "On InF₃(01-12), Hacac hands one acac to one In atom, and leaves with one of the surface's halogen atoms", "sort": "barrier of a ligand exchange", "process": "A model of a step in thermal atomic layer etching. Materials and reagents are varied systematically, so this pair needn't be a known or workable etch.", "equation": "F* + Hacac → acac* + HF", "notation": "A star marks what is bound to the surface. Each gas is the one written molecule, though some would condense or form dimers, as those of Al and Ga do strongly. acac is acetylacetonate.", "surface": "InF₃(01-12). The reacting atom is one of the top In atoms, chosen for its low coordination. It starts with 6 F as neighbours, of which no F is terminal. Only paths that hand the ligand to that atom were searched.", "series": [{"series": "On fluorides and fluorinated surfaces, Hacac hands one acac to a metal atom, and leaves with one of the surface's halogen atoms", "what_changes": "the surface", "here": "InF₃(01-12)"}, {"series": "On InF₃(01-12), a reagent hands one acac to one In atom, and leaves with one of the surface's halogen atoms", "what_changes": "the reagent", "here": "Hacac"}, {"series": "On InF₃(01-12), HL hands one L to one In atom, and leaves with one of the surface's halogen atoms", "what_changes": "the ligand L", "here": "acac"}], "method": {"slab": "The slab was cut from the crystal, at r²SCAN+rVV10's lattice, as a stoichiometric and nonpolar one whose ending the learned potential PET-MAD chose. Both its sides were relaxed in r²SCAN+rVV10 before its lowest atoms were held. As it relaxed, the face rebuilt itself, so that its top octahedra share edges in pairs, and none has a terminal F. For this record DFT relaxed all but the 24 held atoms of the slab's 96 (In₂₄F₇₂), in a periodic cell of 11.46 by 11.74 Å at 61° (1.17 nm²) that is 27.5 Å high.", "dft": "Plane-wave PAW DFT, with a cutoff of 570 eV (around which the plane waves fade out), the Γ point alone, Gaussian smearing of 0.02 eV and a dipole correction. Each gas is one molecule in a box, at the same cutoff. Structures were converged on r²SCAN+rVV10's own forces, to 0.03 eV/Å unless a doubt says otherwise, by our optimiser, in which a learned potential only chooses the next point. Each energy is then a single point with a search for lower electronic states, magnetic ones included. The values in HSE06-D3(BJ), rev-vdW-DF2, RPBE and ωB97M-V are such single points on r²SCAN+rVV10's structures, and not those methods' own minima or saddles. RPBE has no dispersion term, so can put a state that dispersion binds, as it does a large adsorbed molecule, far too high.", "search": "Paths were searched with the potential PET-MAD (PET-MAD-S 1.6, learned from r²SCAN without spin), with D3(BJ) added. From 32 choices of reacting atoms it relaxed 224 poses with the bonds half made, tried to climb from 41 of them to saddles, and drove the bonds from 20 other starts, and found 4 paths, repeats included. The choices were of these sorts: H goes to a bridging F of the same In atom; H goes to a bridging F that isn't bonded to that In atom. 2 of the lowest paths were then tried in DFT. The record gives one that runs downhill from the gas if there is one, and otherwise the lowest, preferring those without side reactions. Each saddle has a negative curvature in DFT, and was followed down on both sides. A lower path, or another reaction altogether, may exist. Any barrier between the gas and the path's start wasn't searched for in DFT. Where a path's products lie above its saddle, it was ranked mostly by their energy in the potential. The potential also searched for deeper bound states, from about 30 starts in which the ligand had already passed. In r²SCAN+rVV10, none had a rise to the products over 0.1 eV above the path's largest.", "zero_point_terms": "They are harmonic, from the vibrations of 17 atoms at and around the reacting bonds, with all the others held. None is given for a value whose free molecule isn't wholly among those atoms.", "warnings": "The optimiser's points go through the program's interface for dynamics, which can warn of a trajectory's energy whenever the search jumps to an unrelated structure. A real change of electronic state at a given structure shows against its single point, and is then listed as a doubt."}, "known_errors": ["This sort missed our check against the temperatures at which chlorosilanes begin to exchange Cl for F on fluoride powders, which tests only an order. Over 14 cases, the path's highest point over the free reagent in r²SCAN+rVV10 put 16 of 22 like pairs (73%) in the measured order, where the mark was 75% and chance gives 50%. No other reagent or sort of surface was tested. Si(CH₃)₄, which doesn't react, lay above SiCl₄ on 5 of the 5 fluorides that have both values, where the mark was 5 of 6. No single step's measured barrier was found.", "A search with twice the effort and another seed led DFT to a highest saddle or a product over 0.1 eV lower in 8 of 28 repeated cases (by up to 1.19 eV), and to another sort of outcome in 3. On bare oxides alone, it found a lower one in 4 of 7. A finer k-mesh changed 14 cases' energies by 0.003 eV on average (0.4% of their mean size), and by at most 0.01.", "Molecules and crystals passed our check of the changes between like cases, against measured or tabulated enthalpies, which include the vibrations that these energies lack. r²SCAN+rVV10's mean errors, with their shares of the enthalpies' mean size, were 0.17 eV (5%) for 19 sublimations of halides, 0.10 eV (9%) for 13 gaseous dimers and adducts, 0.31 eV (33%) for 9 gas reactions that each exchange two to four F for Cl (half of it from InF₃ alone) and 0.33 eV (35%) for 4 reactions that form gaseous acetylacetonates. In the first two groups its values mostly lie above the enthalpies. On r²SCAN+rVV10's structures the four shares were 4, 8, 50 and 52% in HSE06-D3(BJ); 11, 10, 39 and 46% in rev-vdW-DF2; 43, 42, 41 and 53% in RPBE; 4, 5, 35 and 24% in ωB97M-V.", "Energies are electronic ones, extrapolated to no smearing, with no zero-point, thermal or entropy terms and no spin–orbit coupling. They hold for this slab and coverage, and the slab's size wasn't varied for this case."], "doubts": ["Some of these results are doubtful; see the notes after them."], "reacting_bonds": {"site_and_mechanism": "H goes to a bridging F of the same In atom", "bonds_to_form": ["O98–In22", "H97–F91"], "bonds_to_break": ["H97–O104"], "bonds_free_to_break_or_stay": ["F91–In22", "F91–In24"]}, "outcome": "One saddle was found on the path. The step's largest rise is from the adsorbed complex to the products apart.", "values": [{"quantity": "barrier", "definition": "The energy of the saddle less that of the adsorbed complex. The path itself starts 0.19 eV above the latter, and no barrier between those two was calculated.", "eV": {"r²SCAN+rVV10": 0.67, "HSE06-D3(BJ)": 0.58, "rev-vdW-DF2": 0.57, "RPBE": 0.4, "ωB97M-V": 0.62}, "agreement": "The slab's 4 methods with dispersion span 0.10 eV, or 15% of r²SCAN+rVV10's value.", "zero_point_term_to_add_eV": {"r²SCAN+rVV10": -0.01}}, {"quantity": "saddle's energy from the gas", "definition": "The energy of the saddle less that of the reactants apart. It's negative where the saddle lies below the gas's level.", "eV": {"r²SCAN+rVV10": -0.61, "HSE06-D3(BJ)": -0.43, "rev-vdW-DF2": -0.36, "RPBE": 0.75, "ωB97M-V": -0.57}, "agreement": "The slab's 4 methods with dispersion agree on the sign, and span 0.25 eV, or 41% of r²SCAN+rVV10's value. RPBE, without dispersion, has the opposite sign to r²SCAN+rVV10."}, {"quantity": "reverse barrier", "definition": "The energy of the saddle less that of the path's end.", "eV": {"r²SCAN+rVV10": 0.23, "HSE06-D3(BJ)": 0.25, "rev-vdW-DF2": 0.23, "RPBE": 0.25, "ωB97M-V": 0.19}, "agreement": "The slab's 4 methods with dispersion span 0.06 eV, or 26% of r²SCAN+rVV10's value.", "zero_point_term_to_add_eV": {"r²SCAN+rVV10": 0.02}}, {"quantity": "largest rise", "definition": "Each method's own largest rise from one state to a later one, between the reactants and the products, among the states that it calculated. In r²SCAN+rVV10 it's from the adsorbed complex to the products apart.", "eV": {"r²SCAN+rVV10": 1.59, "HSE06-D3(BJ)": 1.37, "rev-vdW-DF2": 1.35, "RPBE": 1.2, "ωB97M-V": 1.44}, "agreement": "The slab's 4 methods with dispersion span 0.24 eV, or 15% of r²SCAN+rVV10's value.", "zero_point_term_to_add_eV": {"r²SCAN+rVV10": -0.06}}, {"quantity": "adsorption energy", "definition": "The energy of the adsorbed complex less that of the reactants apart. It's negative where the gas binds, before it reacts. Only places near the reacting sites were searched.", "eV": {"r²SCAN+rVV10": -1.27, "HSE06-D3(BJ)": -1.02, "rev-vdW-DF2": -0.93, "RPBE": 0.34, "ωB97M-V": -1.19}, "agreement": "The slab's 4 methods with dispersion agree on the sign, and span 0.34 eV, or 27% of r²SCAN+rVV10's value. RPBE, without dispersion, has the opposite sign to r²SCAN+rVV10."}, {"quantity": "reaction energy", "definition": "The energy of the products apart less that of the reactants apart. It's negative where the step releases energy. The surface after was relaxed from this path's end, and may not be in its lowest form.", "eV": {"r²SCAN+rVV10": 0.32, "HSE06-D3(BJ)": 0.36, "rev-vdW-DF2": 0.42, "RPBE": 1.2, "ωB97M-V": 0.24}, "agreement": "The slab's 4 methods with dispersion agree on the sign, and span 0.18 eV, or 56% of r²SCAN+rVV10's value. RPBE, without dispersion, has the same sign as r²SCAN+rVV10."}, {"quantity": "reaction energy before anything leaves", "definition": "The energy of the path's end less that of the reactants apart.", "eV": {"r²SCAN+rVV10": -0.83, "HSE06-D3(BJ)": -0.68, "rev-vdW-DF2": -0.59, "RPBE": 0.5, "ωB97M-V": -0.76}, "agreement": "The slab's 4 methods with dispersion agree on the sign, and span 0.24 eV, or 29% of r²SCAN+rVV10's value. RPBE, without dispersion, has the opposite sign to r²SCAN+rVV10."}, {"quantity": "desorption energy of what leaves", "definition": "The energy of the products apart less that of the path's end. It includes the surface's relaxation afterwards, and no barrier to it was searched for.", "eV": {"r²SCAN+rVV10": 1.15, "HSE06-D3(BJ)": 1.04, "rev-vdW-DF2": 1.01, "RPBE": 0.7, "ωB97M-V": 1.01}, "agreement": "The slab's 4 methods with dispersion agree on the sign, and span 0.14 eV, or 12% of r²SCAN+rVV10's value. RPBE, without dispersion, has the same sign as r²SCAN+rVV10.", "zero_point_term_to_add_eV": {"r²SCAN+rVV10": -0.03}}, {"quantity": "reaction energy once the surface has settled", "definition": "The same equation's energy, with the surface after in the lowest form that a separate search found for the ligand on that atom. It was relaxed by DFT, at a cutoff of 570 eV throughout, and no path to it was calculated. This record's doubts don't cover that form.", "eV": {"r²SCAN+rVV10": -0.41, "rev-vdW-DF2": -0.32, "RPBE": 0.37, "HSE06-D3(BJ)": -0.41, "ωB97M-V": -0.48}, "agreement": "The slab's 4 methods with dispersion agree on the sign, and span 0.16 eV, or 39% of r²SCAN+rVV10's value. RPBE, without dispersion, has the opposite sign to r²SCAN+rVV10."}], "rate_constants": {"about": "log₁₀ of rates in s⁻¹ over one saddle at one site, by harmonic transition-state theory. Each takes its method's energies, and r²SCAN+rVV10's quantum vibrations of the atoms that the zero-point terms cover, with those under 50 cm⁻¹ raised to that. The spread is that of the methods with dispersion. It isn't the whole error, since tunnelling, other paths, anharmonic motion and the other atoms' entropy are left out. None is given where a barrier is too low for the theory, or from a molecule that the method binds by under 3kT. They haven't been checked against measurements, and aren't rates of growth or etching.", "tables": [{"of": "From the adsorbed complex over the saddle. The molecule can desorb instead, so this doesn't rank gases by how readily they react. The products lie above this saddle, so the whole step can be far slower.", "rates": [{"celsius": 150, "log10_per_second": {"r²SCAN+rVV10": 5.0, "HSE06-D3(BJ)": 6.0, "rev-vdW-DF2": 6.1, "RPBE": null, "ωB97M-V": 5.5}, "spread_in_decades": 1.1}, {"celsius": 250, "log10_per_second": {"r²SCAN+rVV10": 6.6, "HSE06-D3(BJ)": 7.4, "rev-vdW-DF2": 7.5, "RPBE": null, "ωB97M-V": 7.0}, "spread_in_decades": 0.9}, {"celsius": 350, "log10_per_second": {"r²SCAN+rVV10": 7.7, "HSE06-D3(BJ)": 8.4, "rev-vdW-DF2": 8.5, "RPBE": null, "ωB97M-V": 8.1}, "spread_in_decades": 0.8}]}, {"of": "Backwards from the path's end over the saddle. The molecule can desorb instead, so this doesn't rank gases by how readily they react.", "rates": [{"celsius": 150, "log10_per_second": {"r²SCAN+rVV10": 9.8, "HSE06-D3(BJ)": 9.6, "rev-vdW-DF2": 9.8, "RPBE": 9.6, "ωB97M-V": 10.3}, "spread_in_decades": 0.7}, {"celsius": 250, "log10_per_second": {"r²SCAN+rVV10": 10.5, "HSE06-D3(BJ)": 10.3, "rev-vdW-DF2": 10.4, "RPBE": 10.3, "ωB97M-V": 10.8}, "spread_in_decades": 0.5}, {"celsius": 350, "log10_per_second": {"r²SCAN+rVV10": 10.9, "HSE06-D3(BJ)": 10.7, "rev-vdW-DF2": 10.9, "RPBE": 10.8, "ωB97M-V": 11.2}, "spread_in_decades": 0.5}]}]}, "states": {"about": "All of these are r²SCAN+rVV10's, unless a key names another method. An atom's number is its place in the cell, and a bonded neighbour is any atom within about 1.3 times the sum of the covalent radii, which at a saddle can be a mere contact. Energies count from the surface before the step, with any arriving gas far away. An imaginary wavenumber is from DFT's curvature along a direction that the optimiser's model gave, so its size is a lower limit. Stiff vibrations are the harmonic ones above 1300 cm⁻¹, of the atoms around the reacting bonds alone. A slab's gap and edges are those of the whole thin slab at its k-points, surface states and underside included, so they aren't the material's own. Where a molecule has no bound empty level, its LUMO is a state of its box. The dipole is the whole cell's, and is positive where its positive end is on top.", "in_order": [{"state": "the surface before the step", "is": "a minimum", "lengths_Å": {"F91–In22": 2.13, "F91–In24": 2.12}, "bonded_neighbours_Å": {"In22": "F41 2.08, F42 2.08, F74 2.09, F86 2.09, F88 2.10, F91 2.13", "In24": "F70 2.06, F61 2.08, F86 2.10, F84 2.10, F77 2.10, F91 2.12", "F91": "In24 2.12, In22 2.13"}, "bader_charges_e": {"In22": 2.23, "In24": 2.23, "F91": -0.73}, "gap_eV": {"r²SCAN+rVV10": 4.74, "HSE06-D3(BJ)": 6.19}, "band_edges_from_the_vacuum_eV": {"r²SCAN+rVV10": {"highest_filled": -9.61, "lowest_empty": -4.86}, "HSE06-D3(BJ)": {"highest_filled": -10.72, "lowest_empty": -4.54}}, "dipole_e_Å": -0.01}, {"state": "the arriving gas", "is": "a molecule of C₅H₈O₂", "lengths_Å": {"H97–O104": 1.03}, "stiff_vibrations_per_cm": [1336, 1555, 1634, 2609], "bonded_neighbours_Å": {"H97": "O104 1.03", "O98": "C99 1.25", "O104": "H97 1.03, C102 1.31"}, "bader_charges_e": {"H97": 0.64, "O98": -1.2, "O104": -1.2}, "homo_lumo_gap_eV": {"r²SCAN+rVV10": 4.08, "HSE06-D3(BJ)": 4.96}}, {"state": "the adsorbed complex", "is": "a minimum off the path, the lowest that was found with the gas whole, which may lie at another site", "energy_eV": -1.27, "lengths_Å": {"H97–O104": 1.12, "O104–In17": 2.26, "O98–In17": 2.31}, "stiff_vibrations_per_cm": [1334, 1508, 1546, 1604], "bonded_neighbours_Å": {"In17": "F69 2.07, F68 2.11, F71 2.11, F70 2.13, F73 2.13, O104 2.26, O98 2.31", "H97": "O104 1.12, F89 1.23", "O98": "C99 1.27, In17 2.31, In23 2.45", "O104": "H97 1.12, C102 1.32, In17 2.26"}, "bader_charges_e": {"In17": 2.23, "H97": 0.69, "O98": -1.22, "O104": -1.24, "sum over the atoms from the gas": 0.13}, "gap_eV": {"r²SCAN+rVV10": 3.0, "HSE06-D3(BJ)": 3.83}, "dipole_e_Å": 0.72, "other_bonds_since_the_reactants": "In17–O98, In17–O104, In23–O98 and F89–H97 formed, and In17–F89 parted"}, {"state": "the path's start", "is": "a minimum", "energy_eV": -1.08, "lengths_Å": {"O98–In22": 2.12, "H97–F91": 1.64, "H97–O104": 1.0, "F91–In22": 3.8, "F91–In24": 2.0}}, {"state": "the saddle", "is": "a saddle", "energy_eV": -0.61, "lengths_Å": {"O98–In22": 2.14, "H97–F91": 0.97, "H97–O104": 1.95, "F91–In22": 3.84, "F91–In24": 2.21}, "angles_deg": {"F91–In22–O98": 38, "O104–H97–F91": 135, "In22–F91–H97": 58, "In24–F91–H97": 103}, "imaginary_wavenumber_per_cm": 534, "stiff_vibrations_per_cm": [1398, 1532, 3162], "bonded_neighbours_Å": {"In22": "F42 2.07, F41 2.08, F86 2.08, F88 2.12, F74 2.14, O98 2.14", "In24": "F70 2.03, F61 2.04, F77 2.05, F86 2.05, F84 2.07, F91 2.21", "F91": "H97 0.97, In24 2.21", "H97": "F91 0.97", "O98": "C99 1.29, In22 2.14", "O104": "C102 1.27, In19 2.24"}, "bader_charges_e": {"In22": 2.21, "In24": 2.24, "F91": -0.75, "H97": 0.76, "O98": -1.24, "O104": -1.24}, "gap_eV": {"r²SCAN+rVV10": 2.25, "HSE06-D3(BJ)": 3.04}, "dipole_e_Å": 0.51, "other_bonds_since_the_reactants": "In19–O104 formed"}, {"state": "the path's end", "is": "a minimum", "energy_eV": -0.83, "lengths_Å": {"O98–In22": 2.23, "H97–F91": 1.17, "H97–O104": 2.68, "F91–In22": 3.63, "F91–In24": 2.09}, "stiff_vibrations_per_cm": [1437, 1538, 1601], "bonded_neighbours_Å": {"In22": "F86 2.06, F42 2.06, F41 2.07, F88 2.10, F74 2.12, O98 2.23", "In24": "F70 2.03, F77 2.06, F61 2.06, F86 2.08, F84 2.09, F91 2.09", "F91": "H97 1.17, In24 2.09", "H97": "O98 1.16, F91 1.17", "O98": "H97 1.16, C99 1.33, In22 2.23", "O104": "C102 1.25, In19 2.22"}, "bader_charges_e": {"In22": 2.22, "In24": 2.24, "F91": -0.74, "H97": 0.7, "O98": -1.25, "O104": -1.22}, "gap_eV": {"r²SCAN+rVV10": 2.71, "HSE06-D3(BJ)": 3.54}, "dipole_e_Å": 0.6, "other_bonds_since_the_reactants": "In19–O104 and H97–O98 formed"}, {"state": "the surface after the step", "is": "a minimum", "lengths_Å": {"O98–In22": 2.24}, "stiff_vibrations_per_cm": [1341, 1583], "bonded_neighbours_Å": {"In22": "F42 2.06, F86 2.07, F41 2.09, F88 2.09, F74 2.10, O98 2.24", "In24": "F77 2.03, F70 2.05, F61 2.08, F86 2.09, F84 2.10, O98 2.28", "O98": "C99 1.32, In22 2.24, In24 2.28", "O104": "C102 1.25, In19 2.19"}, "bader_charges_e": {"In22": 2.2, "In24": 2.21, "O98": -1.25, "O104": -1.23}, "gap_eV": {"r²SCAN+rVV10": 2.84, "HSE06-D3(BJ)": 3.66}, "band_edges_from_the_vacuum_eV": {"r²SCAN+rVV10": {"highest_filled": -6.51, "lowest_empty": -3.67}, "HSE06-D3(BJ)": {"highest_filled": -6.99, "lowest_empty": -3.33}}, "dipole_e_Å": 0.75, "other_bonds_since_the_reactants": "In19–O104 and In24–O98 formed"}, {"state": "the leaving gas", "is": "a molecule of HF", "lengths_Å": {"H97–F91": 0.92}, "stiff_vibrations_per_cm": [4093], "bonded_neighbours_Å": {"F91": "H97 0.92", "H97": "F91 0.92"}, "bader_charges_e": {"F91": -0.72, "H97": 0.72}, "homo_lumo_gap_eV": {"r²SCAN+rVV10": 9.74, "HSE06-D3(BJ)": 10.74}}]}, "structures": {"about": "Positions in Å of the reacting groups and the atoms that hold them, with the vacuum along +z. The minima and saddles are r²SCAN+rVV10's. The slab is periodic in its plane, so two bonded atoms may be printed a cell apart.", "the path's start": "In19 1.42 -5.20 14.92; In22 1.85 -0.04 14.99; In24 4.56 -2.63 15.01; F41 0.14 1.03 15.46; F42 1.54 0.66 13.07; F61 4.52 -3.24 13.02; F70 5.65 -4.33 15.35; F74 3.23 1.45 15.64; F77 2.66 -3.57 15.18; F84 6.43 -1.65 14.83; F86 3.55 -0.95 14.31; F88 0.40 -1.51 14.54; F91 4.26 -2.24 16.95; H97 2.83 -2.88 17.42; O98 1.83 -0.95 16.90; C99 1.04 -0.87 17.89; C100 0.37 0.43 18.24; C101 0.72 -2.00 18.67; C102 1.22 -3.28 18.50; C103 0.56 -4.46 19.13; O104 2.26 -3.62 17.79; H105 0.24 0.51 19.32; H106 -0.62 0.45 17.77; H107 0.94 1.27 17.86; H108 -0.06 -1.88 19.40; H109 0.17 -5.10 18.33; H110 -0.26 -4.16 19.78; H111 1.29 -5.05 19.68", "the saddle": "In19 1.45 -5.12 15.17; In22 1.84 -0.08 15.03; In24 4.64 -2.65 14.76; F41 0.19 1.07 15.54; F42 1.56 0.61 13.09; F61 4.71 -3.30 12.83; F70 5.67 -4.28 15.37; F74 3.21 1.43 15.65; F77 2.76 -3.45 14.81; F84 6.43 -1.62 14.89; F86 3.65 -0.89 14.39; F88 0.32 -1.46 14.51; F91 4.13 -2.53 16.91; H97 3.16 -2.62 16.91; O98 1.91 -1.31 16.78; C99 1.13 -1.34 17.81; C100 0.49 -0.07 18.26; C101 0.85 -2.52 18.50; C102 1.14 -3.84 18.09; C103 0.48 -4.97 18.82; O104 1.92 -4.11 17.11; H105 0.21 -0.12 19.31; H106 -0.42 0.09 17.68; H107 1.15 0.78 18.09; H108 0.23 -2.42 19.38; H109 -0.39 -5.28 18.25; H110 0.17 -4.67 19.82; H111 1.15 -5.83 18.87", "the path's end": "In19 1.46 -5.12 15.12; In22 1.86 -0.04 14.98; In24 4.61 -2.61 14.84; F41 0.24 1.09 15.56; F42 1.50 0.64 13.07; F61 4.70 -3.25 12.89; F70 5.67 -4.25 15.42; F74 3.23 1.42 15.66; F77 2.73 -3.43 14.81; F84 6.45 -1.61 14.81; F86 3.60 -0.88 14.29; F88 0.34 -1.44 14.64; F91 4.18 -2.14 16.83; H97 3.05 -1.80 16.89; O98 2.04 -1.24 16.85; C99 1.17 -1.41 17.85; C100 0.42 -0.19 18.24; C101 0.93 -2.61 18.48; C102 1.23 -3.95 18.07; C103 0.55 -5.04 18.86; O104 1.95 -4.24 17.10; H105 -0.03 -0.31 19.22; H106 -0.39 -0.02 17.52; H107 1.06 0.69 18.22; H108 0.26 -2.53 19.33; H109 -0.51 -5.05 18.60; H110 0.63 -4.84 19.93; H111 0.97 -6.00 18.60"}, "notes_on_the_results": {"doubts": ["In the adsorbed complex, from which the barrier counts, the gas is bonded to In17 and In23 and not to the reacting site. It binds there by 1.27 eV in r²SCAN+rVV10, so much of that value may be its release, and not the reaction's own barrier.", "This path leaves the surface 0.73 eV above its lowest form, so its reaction energy, and any rise to its products, overstate what the exchange has to cost."]}, "run_times": ["search for a molecule's low forms with the learned potential OrbMol-v2, 2 runs (2 to 15 atoms): 16 to 105 s each on 8 vCPUs (AMD EPYC).", "search for the step's paths with the learned potential PET-MAD and D3(BJ) (111 atoms): 5,441 s on 16 vCPUs (AMD EPYC).", "r²SCAN+rVV10 relaxation, with the learned potential PET-MAD choosing the steps, 11 runs (96 to 111 atoms): 27 to 333 s each on 16 vCPUs (AMD EPYC, Intel Xeon).", "r²SCAN+rVV10 single point, with a search for lower electronic states, 14 runs (96 to 111 atoms): 42 to 133 s each on 16 vCPUs (AMD EPYC, Intel Xeon).", "r²SCAN+rVV10 relaxation of a molecule in the DFT code, with the learned potential PET-MAD choosing the steps, 3 runs (2 to 15 atoms): 15 to 29 s each on 8 vCPUs (AMD EPYC, Intel Xeon).", "r²SCAN+rVV10 single point of a molecule in the DFT code, with a search for lower electronic states, 5 runs (2 to 15 atoms): 14 to 48 s each on 8 vCPUs (AMD EPYC).", "r²SCAN+rVV10 search for saddles and their ends in the DFT code, with the learned potential PET-MAD choosing the steps (111 atoms): 831 s on 16 vCPUs (AMD EPYC).", "rev-vdW-DF2 single point of a molecule in the DFT code, with a search for lower electronic states, 4 runs (2 to 15 atoms): 14 to 31 s each on 8 vCPUs (AMD EPYC).", "RPBE single point of a molecule in the DFT code, with a search for lower electronic states, 4 runs (2 to 15 atoms): 8 to 18 s each on 8 vCPUs (AMD EPYC).", "HSE06-D3(BJ) single point of a molecule in the DFT code, with a search for lower electronic states, 3 runs (2 to 15 atoms): 13 to 35 s each on 8 vCPUs (AMD EPYC).", "ωB97M-V single point of a molecule in the DFT code, with a search for lower electronic states, 3 runs (2 to 15 atoms): 36 to 111 s each on 8 vCPUs (AMD EPYC).", "rev-vdW-DF2 single point, with a search for lower electronic states, 3 runs (96 to 109 atoms): 25 to 43 s each on 16 vCPUs (AMD EPYC).", "RPBE single point, with a search for lower electronic states, 3 runs (96 to 109 atoms): 19 to 68 s each on 16 vCPUs (AMD EPYC, Intel Xeon).", "HSE06-D3(BJ) single point, with a search for lower electronic states, 3 runs (96 to 109 atoms): 14 to 15 s each on one H200.", "ωB97M-V single point, with a search for lower electronic states, 3 runs (96 to 109 atoms): 20 to 30 s each on one H200.", "rev-vdW-DF2 single points on 4 structures in the DFT code, with a search for lower electronic states (111 atoms): 178 s on 16 vCPUs (AMD EPYC).", "RPBE single points on 4 structures in the DFT code, with a search for lower electronic states (111 atoms): 196 s on 16 vCPUs (Intel Xeon).", "HSE06-D3(BJ) single points on 4 structures in the DFT code, with a search for lower electronic states (111 atoms): 53 s on one H200.", "ωB97M-V single points on 4 structures in the DFT code, with a search for lower electronic states (111 atoms): 101 s on one H200.", "r²SCAN+rVV10 force constants by finite differences in the DFT code, 5 runs (96 to 111 atoms): 379 to 1,566 s each on 16 vCPUs (AMD EPYC, Intel Xeon).", "r²SCAN+rVV10 force constants by finite differences in the DFT code, 2 runs (2 to 15 atoms): 41 to 205 s each on 8 vCPUs (AMD EPYC).", "search for bound states with the learned potential PET-MAD and D3(BJ) (111 atoms): 334 s on 16 vCPUs (AMD EPYC).", "search for low forms with the learned potential PET-MAD and D3(BJ) (109 atoms): 2,157 s on 16 vCPUs (AMD EPYC).", "r²SCAN+rVV10 relaxation of a molecule in the DFT code, with the learned potential OrbMol-v2 choosing the steps, 2 runs (2 to 15 atoms): 12 to 28 s each on 16 vCPUs (AMD EPYC).", "HSE06-D3(BJ) single point of a molecule in the DFT code, with a search for lower electronic states (15 atoms): 13 s on one H200.", "ωB97M-V single point of a molecule in the DFT code, with a search for lower electronic states (15 atoms): 21 s on one H200."]}